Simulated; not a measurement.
{"formula": "RbLi4NbO5", "space_group": "P-1", "property": "relaxed structure and formation energy", "method": {"name": "r²SCAN", "program": "dft", "known_error": "On oxides and halides in our tests, it missed measured formation enthalpies by 0.07 eV per atom and volumes by 1% on average. Its competing phases and elements may have used any of our builds. Put on one zero, their energies agreed within 0.13 meV per atom in nine of ten, but about one magnetic run in fifty ended in another state."}, "notes": ["A learned potential took the relaxation's first steps, and DFT finished it. No distortion of lower symmetry was looked for, except any that an order of spins or orbitals brings, so the crystal may be unstable against one.", "The hull is built from a list of measured and predicted phases of these elements, in the same method. Most of those were relaxed by a learned potential and then loosely by DFT, which in a few left the potential's cell as it was.", "In our tests the cohesive energies of 22 transition metals missed by 0.4 eV per atom on average, and a compound carries its elements' errors in proportion.", "A label such as Li1 counts that element's sites, in the structure's order.", "The formation energy is relative to bcc Rb, bcc Li, bcc Nb and O₂ molecules.", "Our list of phases has no other structure of this formula, so none was compared.", "In a wide-gap oxide of Ti, V, Nb, Ta, Mo or W, the gap in r²SCAN is typically 0 to 15% below the measured edge of absorption, by our tests."], "structure": {"cell": {"a": 5.822, "b": 5.905, "c": 8.354, "alpha": 80.35, "beta": 79.28, "gamma": 60.44}, "sites": [["Rb", "2i", 0.1473, 0.25, 0.4033], ["Li", "2i", 0.2053, 0.3879, 0.92], ["Li", "2i", 0.3042, 0.6041, 0.0964], ["Li", "2i", 0.3434, 0.9929, 0.1187], ["Li", "2i", 0.4542, 0.6579, 0.38], ["Nb", "2i", 0.2017, 0.9445, 0.8009], ["O", "2i", 0.0174, 0.7638, 0.9615], ["O", "2i", 0.1432, 0.8227, 0.2727], ["O", "2i", 0.3332, 0.1916, 0.732], ["O", "2i", 0.3564, 0.7247, 0.6316], ["O", "2i", 0.5002, 0.2417, 0.0537]], "relaxed_in": "r²SCAN", "before_relaxation": {"source": "a guess, made by putting other elements into another crystal's structure, and relaxing or resizing it with learned potentials", "space_group": "P-1", "cell": {"a": 5.809, "b": 5.91, "c": 8.361, "alpha": 80.57, "beta": 79.48, "gamma": 60.59}, "sites": [["Rb", "2i", 0.149, 0.2471, 0.4038], ["Li", "2i", 0.2043, 0.388, 0.9203], ["Li", "2i", 0.3037, 0.6043, 0.0947], ["Li", "2i", 0.3454, 0.9918, 0.1181], ["Li", "2i", 0.4553, 0.6554, 0.3789], ["Nb", "2i", 0.2022, 0.9438, 0.8001], ["O", "2i", 0.0167, 0.7641, 0.959], ["O", "2i", 0.143, 0.8194, 0.2721], ["O", "2i", 0.3344, 0.1913, 0.7332], ["O", "2i", 0.3557, 0.7259, 0.6303], ["O", "2i", 0.4998, 0.2423, 0.0541]]}}, "values": {"formation_energy_eV_per_atom": -2.409, "energy_above_hull_meV_per_atom": 0, "cohesive_energy_eV_per_atom": 4.93, "band_gap_eV": 4.47, "gap_is_direct": false, "least_direct_gap_eV": 4.51, "density_g_per_cm3": 3.89, "volume_Å3_per_atom": 11.11, "magnetic_order": "none", "dimensions_of_bonding": 3, "is_polar": false, "nearest_neighbours_Å": {"Nb–O": 1.87, "Li–O": 1.89, "Rb–Li": 2.78}, "neighbours": {"Rb": "8 Li at 2.78 to 3.60 Å, 11 O at 2.92 to 3.39 Å and 1 Rb at 3.14 Å", "Li1": "4 O at 1.92 to 1.99 Å, 7 Li (4 at 2.35 to 2.49 and 3 at 2.85 to 2.97 Å), 2 Nb at 2.96 and 3.26 Å and 1 Rb at 3.45 Å", "Li2": "4 O at 1.91 to 1.95 Å, 6 Li (3 at 2.41 to 2.46 and 3 at 2.79 to 2.97 Å), 3 Nb (1 at 2.86, 1 at 2.93 and 1 at 3.21 Å) and 1 Rb at 3.32 Å", "Li3": "5 O at 1.94 to 2.16 Å, 5 Li at 2.45 to 2.63 Å and 1 Rb at 2.78 Å", "Li4": "4 O at 1.89 to 2.12 Å, 4 Li at 2.44 to 2.85 Å and 1 Rb at 3.06 Å [LiO₄ tetrahedron, uneven bonds, angles 105 to 112°]", "Nb": "6 O (5 at 1.87 to 2.05 and 1 at 2.56 Å) [NbO₆ octahedron, uneven bonds, angles 76 to 102°]", "O1": "4 Li at 1.93 to 2.04 Å and 2 Nb at 2.05 and 2.56 Å", "O2": "3 Li (1 at 1.90, 1 at 1.91 and 1 at 2.05 Å), 1 Nb at 1.94 Å and 3 Rb (1 at 2.92, 1 at 3.00 and 1 at 3.36 Å)", "O3": "3 Li (1 at 1.89, 1 at 1.92 and 1 at 2.16 Å), 1 Nb at 1.92 Å and 3 Rb (1 at 3.03, 1 at 3.04 and 1 at 3.29 Å)", "O4": "1 Nb at 1.87 Å, 2 Li at 1.98 and 2.12 Å and 3 Rb (1 at 2.92, 1 at 2.93 and 1 at 3.15 Å)", "O5": "5 Li at 1.92 to 2.04 Å, 1 Nb at 2.04 Å and 1 Rb at 3.24 Å"}, "shortest_distances_of_other_pairs_Å": {"Rb–Nb": 3.49, "Nb–Nb": 3.65}, "lowest_mixture_of_other_formulas": [{"formula": "RbLi6NbO6", "space_group": "R-3m", "share_of_atoms": 0.509, "formation_energy_eV_per_atom": -2.318, "structure_is_from": "OQMD"}, {"formula": "Li8Nb2O9", "space_group": "P-1", "share_of_atoms": 0.345, "formation_energy_eV_per_atom": -2.539, "structure_is_from": "the Materials Project"}, {"formula": "Rb3NbO4", "space_group": "Pnma", "share_of_atoms": 0.145, "formation_energy_eV_per_atom": -2.359, "structure_is_from": "Alexandria"}], "energy_above_that_mixture_meV_per_atom": -9}, "notes_on_the_results": {"notes": ["Through its 4 to 5 O, each Li shares edges with 2 to 5 Li and 0 to 3 Nb, and corners with 2 to 7 Li (Li–O–Li 94 to 161°) and 0 to 4 Nb. Through its 6 O, Nb shares edges with 6 Li and 1 Nb, and corners with 9 Li. That count leaves out Rb.", "The relaxed crystal is itself among the listed phases, one built by analogy with a form of KLi₄NbO₅.", "No moments survive from a start with parallel spins.", "The band gap is indirect, from a point near k = (0.01, 0.15, 0.39) to the zone-boundary point k = (0, 0.5, 0). The least direct gap lies at the zone-boundary point k = (0, 0.5, 0). Here k is in the reciprocal axes of the conventional cell."]}, "run_times": {"relaxation_and_ground_state": ["The learned potential PET-MAD, first guess at the structure, which DFT may not use (22 atoms): 19 s on 4 vCPUs (AMD EPYC).", "r²SCAN single point, 2 runs (22 atoms): 15 s (168 k-points) and 16 s (48 k-points, spin-polarised) on 16 vCPUs (Intel Xeon).", "r²SCAN relaxation (22 atoms, 48 k-points, 6 steps): 12 s on 16 vCPUs (Intel Xeon).", "r²SCAN single point with band energies, 2 runs (22 atoms, 48 k-points): 9 s (bands at 23 k-points) and 16 s (bands at 145 k-points) on 16 vCPUs (Intel Xeon).", "Together these used 19 vCPU-minutes."]}}